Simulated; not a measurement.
{"film": "amorphous GeSe", "guest": "W", "charge": "+1", "method": "Plane-wave PAW DFT in our DFT code, at Γ, in fixed periodic cells with one added atom of the guest. Many starts were proposed by a learned potential, and r²SCAN found every structure here, with a cutoff of 330 eV, coarse grids and a held total spin. Energies are single points at those structures, with a free spin and the program's search for lower electronic states, in r²SCAN, r²SCAN+rVV10 and PBEsol at 570 eV, and in HSE06 and DD-PBE0 at 510 eV. (The cutoffs are smooth, and the program's warnings quote their upper ends, 10% higher.) Another method may prefer another site, spin or path than r²SCAN's. DD-PBE0 is PBE0 with 1/ε∞ of exact exchange, here 0.11. A full shell with a wide gap was tested for a magnetic state only in r²SCAN. There is no spin–orbit coupling, and no thermal or zero-point term. A cell's highest filled and lowest empty Kohn–Sham levels are given where they lie at the guest, shifted for its images, which can put them outside the gap.", "cells": "The film is modelled by 6 periodic cells, with no surface, which were chosen from 10 for a low energy and a wide gap. First a learned NEP potential quenched them from the melt at a median rate of about 0.5 K/ps under 0.3 GPa, and the learned PET-MAD-S 1.6 annealed those. r²SCAN, in an earlier build of our DFT code, then aged each by keeping whichever of over 100 local disturbances lowered it, and r²SCAN+rVV10 relaxed it to zero stress. This record uses 2 of them.", "check_against_measurements": "This film and charge haven't been checked. In the method's main check, which it missed, singly charged ions' barriers in SiO₂ and As₂Se₃ were about a quarter too low. Six looser comparisons were from 56% too low to 31% too high, and four disputed or doubtful measurements were missed by factors of 2 to 9.", "known_errors": "Cells' barriers scatter by a median 21% of their mean. A missed chain leaves a barrier too high, and a missed site too low. Searched twice as hard from another seed, 11 barriers under 2.8 eV moved by a mean of 7% (37% at worst). Higher ones are usually too high: 11 moved by a mean of 12% (39% at worst), mostly downwards. The RPA, at r²SCAN's structures, differed from 113 full shells' barriers by a mean of 4%, and VASP's r²SCAN from 14 barriers by 1%. In cells four times as large, 9 barriers at charge +1 moved by a mean of 1.4%, and 3 other saddles weren't found again. Real films have rarer and deeper traps, and other defects, than a few small cells do.", "film_alone": {"atoms_in_a_cell": {"Ge": 52, "Se": 52}, "density_g_per_cm3": 4.72, "r²SCAN_permittivity_at_Γ_as_a_median_of_three_cells": {"static": 15.19, "optical": 8.98}, "gap_at_Γ_eV": {"r²SCAN": 0.98, "r²SCAN+rVV10": 0.97, "PBEsol": 0.78, "HSE06": 1.33, "DD-PBE0": 1.3}}, "definitions": "A cell's barrier is the highest top on the lowest chain of hops found that takes the guest from its lowest site to a site at least 10 Å away, and counts from the lowest site. The search, in r²SCAN, pulled the guest from the low sites in many directions, ran elastic bands between some of them, converged the saddles that mattered, and relaxed to both sides of each. The other methods were run only at the first site and r²SCAN's one or two highest tops, so they can miss their own highest. It's that atom's own barrier, with no field and no other defect. The charge is the whole cell's, and the barrier has no correction for its images. The film's strain energy is that of its atoms as they stand, with the guest taken away, over the untouched film. Its lasting change compares the last site with the first, each emptied and relaxed. Two of the film's atoms count as bonded up to 0.33 Å over their covalent radii's sum, unless both are Si, Ge, B or P and they share two or more N, O or C neighbours. A bond is listed as broken or made only if their distance also changes by over 0.5 Å, and a metal's contacts with metals, Si or Ge aren't listed.", "this_charge's_mean_energy_over_the_stablest_at_mid-gap_eV": {"r²SCAN": 0.09, "HSE06": 0.1}, "mean_barrier_eV": {"r²SCAN": 2.51, "r²SCAN+rVV10": 2.51, "PBEsol": 2.38, "HSE06": 2.66, "DD-PBE0": 2.56}, "methods_spread_percent_of_r²SCAN's": 11, "methods_agree_on_the_cells'_order": true, "rates": {"about": "log₁₀ of the rate a second of such a move, from each method's mean barrier, with an assumed prefactor of 10¹³ a second, no field, and the film and the charge unchanged. An error of 0.2 eV is 1.5 powers of ten at 400 °C.", "100 °C": {"r²SCAN": -20.9, "r²SCAN+rVV10": -20.9, "PBEsol": -19.1, "HSE06": -22.9, "DD-PBE0": -21.6, "r²SCAN's_slowest_and_fastest_cells": [-28.3, -13.5]}, "400 °C": {"r²SCAN": -5.8, "r²SCAN+rVV10": -5.8, "PBEsol": -4.8, "HSE06": -6.9, "DD-PBE0": -6.2, "r²SCAN's_slowest_and_fastest_cells": [-9.9, -1.7]}}, "by_cell": {"cell 1": {"search": "503 pulls (210 of them drawing together atoms of the film that had lost a bond) and 24 bands met 403 sites and 35 converged saddles, in 33,453 force calls, of which the last 4,056 gained little or nothing.", "barrier_eV": {"r²SCAN": 1.96, "r²SCAN+rVV10": 1.97, "PBEsol": 1.78, "HSE06": 2.02, "DD-PBE0": 1.99}, "r²SCAN": {"lowest_site": {"film's_bonds_changed": {"broken": {"Ge–Se": 3}, "made": {"Ge–Ge": 1}}, "neighbours_Å": "Se 2.46, Se 2.52, Ge 2.61, Se 2.63, Ge 2.64, Ge 2.69, Se 2.75", "guest's_Bader_charge_e": 1.1, "cell's_moment_μB": 1.0, "guest's_Hirshfeld_moment_μB": 0.76, "lowest_empty_level": {"over_the_film's_valence_edge_eV": 0.42, "share_on_the_guest": 0.36}, "film's_strain_energy_eV": 3.27, "atoms_within_3.6_Å_of_the_guest_xyz": "Se -2.01 -0.92 -1.09; Se 1.70 -1.23 -1.40; Ge 0.17 1.68 -1.99; Se 1.58 1.63 1.33; Ge 1.82 -0.75 1.76; Ge -1.77 1.81 0.93; Se -1.69 -0.36 2.14"}, "highest_top": {"distance_from_the_lowest_site_Å": 9.6, "film's_bonds_changed_since_then": {"broken": {"Ge–Ge": 3, "Ge–Se": 8}, "made": {"Ge–Se": 10, "Ge–Ge": 2}}, "neighbours_Å": "Se 2.43, Se 2.56, Se 2.56, Ge 2.61, Ge 2.62, Se 2.64", "guest's_Bader_charge_e": 1.1, "cell's_moment_μB": 1.0, "guest's_Hirshfeld_moment_μB": 0.68, "lowest_empty_level": {"over_the_film's_valence_edge_eV": 0.48, "share_on_the_guest": 0.44}, "film's_strain_energy_eV": 3.58, "atoms_within_3.6_Å_of_the_guest_xyz": "Se 0.77 -0.83 -2.15; Se -0.99 2.25 0.72; Se -2.37 -0.96 -0.10; Ge 0.12 2.11 -1.53; Ge 2.41 0.88 0.54; Se 0.76 -2.33 0.99; Se 1.66 0.93 2.85; Ge 1.71 -2.83 -1.22"}, "hops": [{"top_eV": 1.76, "neighbours_at_the_top_Å": "Se 2.38, Se 2.42, Se 2.57, Se 2.61, Ge 2.66, Ge 3.00, Se 3.37", "next_site_eV": 0.49, "neighbours_there_Å": "Se 2.43, Se 2.46, Se 2.52, Se 2.57, Se 2.64, Ge 2.72", "guest_moves_Å": 2.4, "film's_largest_move_Å": 1.4, "lesser_sites_passed": 5}, {"top_eV": 1.72, "top_is": "the highest point of a pull or a band, as no saddle converged", "neighbours_at_the_top_Å": "Se 2.32, Se 2.39, Se 2.51, Ge 2.52, Ge 2.63", "next_site_eV": 0.41, "neighbours_there_Å": "Se 2.40, Ge 2.60, Se 2.63, Se 2.64, Ge 2.67, Se 2.71, Se 2.72", "guest_moves_Å": 3.5, "film's_largest_move_Å": 1.5, "lesser_sites_passed": 7}, {"top_eV": 1.51, "top_is": "the highest point of a pull or a band, as no saddle converged", "neighbours_at_the_top_Å": "Se 2.49, Se 2.49, Se 2.60, Ge 2.60, Se 2.61, Se 2.71, Ge 3.37", "next_site_eV": 0.83, "neighbours_there_Å": "Se 2.30, Se 2.51, Se 2.58, Se 2.58, Ge 2.61, Se 2.79", "guest_moves_Å": 2.8, "film's_largest_move_Å": 1.9, "lesser_sites_passed": 9}, {"top_eV": 1.85, "neighbours_at_the_top_Å": "Ge 2.45, Se 2.50, Se 2.59, Se 2.66, Se 2.70, Se 2.87", "next_site_eV": 0.78, "neighbours_there_Å": "Se 2.48, Se 2.51, Se 2.57, Ge 2.60, Se 2.62, Se 2.66", "guest_moves_Å": 1.3, "film's_largest_move_Å": 1.8, "lesser_sites_passed": 4}, {"top_eV": 1.93, "neighbours_at_the_top_Å": "Se 2.39, Se 2.42, Se 2.45, Ge 2.58, Ge 2.65, Ge 3.10", "next_site_eV": 0.79, "neighbours_there_Å": "Se 2.26, Ge 2.54, Se 2.56, Ge 2.63, Ge 2.63, Ge 2.64, Se 2.68", "guest_moves_Å": 1.9, "film's_largest_move_Å": 1.4, "lesser_sites_passed": 4}, {"top_eV": 1.96, "neighbours_at_the_top_Å": "Se 2.43, Se 2.56, Se 2.56, Ge 2.61, Ge 2.62, Se 2.64", "next_site_eV": 1.61, "neighbours_there_Å": "Se 2.52, Se 2.56, Se 2.62, Se 2.63, Ge 2.65, Se 2.65, Ge 2.80, Ge 3.36", "guest_moves_Å": 2.8, "film's_largest_move_Å": 3.0, "lesser_sites_passed": 8}], "film's_bonds_changed_at_the_end": {"broken": {"Ge–Ge": 2, "Ge–Se": 7}, "made": {"Ge–Se": 10, "Ge–Ge": 2}}, "lasting_change_in_the_film_eV": 0.87}}, "cell 2": {"search": "6 paths that a learned potential proposed, 197 pulls (76 of them drawing together atoms of the film that had lost a bond) and 16 bands met 234 sites and 26 converged saddles, in 16,467 force calls, of which the last 8,157 gained little or nothing.", "barrier_eV": {"r²SCAN": 3.06, "r²SCAN+rVV10": 3.06, "PBEsol": 2.99, "HSE06": 3.3, "DD-PBE0": 3.13}, "r²SCAN": {"lowest_site": {"film's_bonds_changed": {"broken": {"Ge–Ge": 1, "Ge–Se": 1}, "made": {"Ge–Se": 1}}, "neighbours_Å": "Ge 2.52, Ge 2.58, Se 2.61, Ge 2.61, Se 2.61, Se 2.63, Ge 2.63, Se 2.69", "guest's_Bader_charge_e": 0.92, "cell's_moment_μB": 1.0, "guest's_Hirshfeld_moment_μB": 0.65, "lowest_empty_level": {"over_the_film's_valence_edge_eV": 0.63, "share_on_the_guest": 0.35}, "film's_strain_energy_eV": 1.65, "atoms_within_3.6_Å_of_the_guest_xyz": "Ge -0.21 -1.98 -1.54; Ge 2.28 0.95 0.74; Se -1.95 -1.26 1.19; Ge -1.91 0.91 -1.53; Se -0.82 2.48 -0.01; Se 1.76 0.87 -1.75; Ge 0.12 0.14 2.63; Se 1.66 -2.11 0.16"}, "highest_top": {"distance_from_the_lowest_site_Å": 4.3, "film's_bonds_changed_since_then": {"broken": {"Ge–Se": 3}, "made": {"Ge–Ge": 1, "Ge–Se": 1}}, "neighbours_Å": "Se 2.24, Ge 2.52, Se 2.65, Ge 2.67, Se 2.74, Ge 2.98, Se 3.40", "guest's_Bader_charge_e": 0.9, "cell's_moment_μB": 1.0, "guest's_Hirshfeld_moment_μB": 0.66, "film's_strain_energy_eV": 3.9, "atoms_within_3.6_Å_of_the_guest_xyz": "Se 1.67 -1.46 -0.31; Ge 0.76 0.95 2.21; Se -1.81 0.75 -1.79; Ge 1.32 1.56 -1.71; Se -0.83 -1.19 2.33; Ge -1.60 -2.44 -0.61; Se -0.22 3.39 -0.05"}, "hops": [{"top_eV": 2.31, "top_is": "the highest point of a pull or a band, as no saddle converged", "neighbours_at_the_top_Å": "Se 2.48, Ge 2.49, Se 2.51, Ge 2.54, Se 2.55, Se 2.73", "next_site_eV": 1.35, "neighbours_there_Å": "Ge 2.48, Se 2.52, Ge 2.55, Ge 2.58, Se 2.58, Se 2.61, Se 2.84", "guest_moves_Å": 3.2, "film's_largest_move_Å": 0.9, "lesser_sites_passed": 6}, {"top_eV": 3.06, "neighbours_at_the_top_Å": "Se 2.24, Ge 2.52, Se 2.65, Ge 2.67, Se 2.74, Ge 2.98, Se 3.40", "next_site_eV": 2.23, "neighbours_there_Å": "Se 2.31, Ge 2.48, Se 2.51, Se 2.56, Ge 2.73, Ge 2.76", "guest_moves_Å": 2.3, "film's_largest_move_Å": 1.5, "lesser_sites_passed": 2}, {"top_eV": 3.02, "neighbours_at_the_top_Å": "Se 2.30, Se 2.54, Ge 2.64, Ge 2.64, Ge 2.75, Se 3.24", "next_site_eV": 0.99, "neighbours_there_Å": "Se 2.52, Se 2.55, Ge 2.60, Se 2.63, Ge 2.65, Se 2.65, Ge 2.80", "guest_moves_Å": 2.4, "film's_largest_move_Å": 1.7, "lesser_sites_passed": 3}, {"top_eV": 1.9, "neighbours_at_the_top_Å": "Se 2.51, Ge 2.56, Se 2.57, Se 2.69, Ge 2.74, Se 2.78, Ge 2.89, Se 3.13", "next_site_eV": 0.62, "neighbours_there_Å": "Se 2.40, Ge 2.49, Se 2.50, Se 2.53, Se 2.62, Se 2.73", "guest_moves_Å": 2.3, "film's_largest_move_Å": 1.0, "lesser_sites_passed": 2}, {"top_eV": 1.84, "neighbours_at_the_top_Å": "Se 2.30, Se 2.36, Se 2.40, Ge 2.50, Ge 3.09", "next_site_eV": 0.5, "neighbours_there_Å": "Se 2.46, Se 2.52, Ge 2.57, Ge 2.61, Ge 2.63, Se 2.64, Se 2.68", "guest_moves_Å": 3.1, "film's_largest_move_Å": 0.8, "lesser_sites_passed": 3}, {"top_eV": 2.05, "neighbours_at_the_top_Å": "Se 2.25, Ge 2.49, Ge 2.54, Ge 2.57, Se 2.58, Se 2.72", "next_site_eV": 2.05, "neighbours_there_Å": "Se 2.25, Ge 2.48, Ge 2.54, Ge 2.56, Se 2.58, Se 2.72", "guest_moves_Å": 0.9, "film's_largest_move_Å": 2.2, "lesser_sites_passed": 2}], "film's_bonds_changed_at_the_end": {"broken": {"Ge–Se": 9}, "made": {"Ge–Se": 5, "Ge–Ge": 1}}, "lasting_change_in_the_film_eV": 1.1}}}, "doubts": ["Some of these results are doubtful; see the notes after them."], "notes_on_the_results": {"doubts": ["In cell 1 the guest leaves the film damaged, so a lower way probably exists, which may be a collective one.", "In cell 2 the guest leaves the film damaged, so a lower way probably exists, which may be a collective one."]}, "run_times": ["further relaxations at one charge, in r²SCAN at the searches' cutoff, in our DFT code, 2 runs (105 atoms): 355 to 361 s each on one H100.", "a stretch of the search for hops, in r²SCAN at the searches' cutoff, in our DFT code, 7 runs (105 atoms): 141 to 4,299 s each on one H100.", "searches for saddles and their ends with a learned potential, and not DFT, 4 runs (105 atoms): 709 to 830 s each on one shared H100.", "bands that could complete a lower chain, in r²SCAN at the searches' cutoff, in our DFT code, 2 runs (105 atoms): 182 to 186 s each on one H100.", "single points in r²SCAN, with the search for lower states, in our DFT code, 8 runs (104 to 105 atoms): 228 to 2,732 s each on 8 vCPUs (AMD EPYC 9755).", "single points in r²SCAN, then r²SCAN+rVV10, then PBEsol, with the search for lower states, in our DFT code, 6 runs (105 atoms): 574 to 884 s each on 8 vCPUs (AMD EPYC 9755).", "single points in HSE06, then DD-PBE0, with the search for lower states, in our DFT code, 6 runs (105 atoms): 42 to 63 s each on one H100.", "relaxations of the film with the guest taken out, in r²SCAN at the searches' cutoff, in our DFT code, 2 runs (104 atoms): 719 to 1,059 s each on 4 vCPUs (AMD EPYC 9755).", "saddles from proposed paths, in r²SCAN at the searches' cutoff, in our DFT code (105 atoms): 616 s on one H100."]}